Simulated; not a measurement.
{"formula": "CaYb2O4", "space_group": "Pnma", "property": "electronic permittivity and Born charges", "method": {"name": "HSE06 perturbation theory, with the ions held, on the structure from r²SCAN, in its magnetic order", "program": "dft", "known_error": "In our tests of HSE06 on 15 magnetic insulators, beside four in which it gave no value or didn't finish, the electronic permittivity was typically 6% from the measured one, and no crystal's mean error was much over 10%, except in two compounds of Eu, whose values were 20 and 51% too high."}, "notes": ["The indices and the reflectance, at normal incidence, hold well below the gap and above the vibrations, and the polarisability is by Clausius and Mossotti's relation. A single permittivity is a mean over directions, and the single index and the reflectance follow from the mean electronic permittivity. The principal indices are listed lowest first, and the birefringence is their spread.", "Tensors have x along a and y in the plane of a and b, and a Born tensor is that of the atom at its site's listed position, with a row for each direction of the field. An element's sites are numbered in the structure's order.", "The structure's stability wasn't tested in HSE06.", "The values leave out spin–orbit coupling.", "The remaining notes are on the crystal's structure and ground state.", "r²SCAN binds trivalent Yb too weakly, by about 0.6 eV for each Yb atom beyond its usual error, and divalent YbCl₂ by 0.4, in our tests against measurement. It also puts Yb's filled 4f levels too high, which narrows the gap of a compound of divalent Yb or closes it.", "Beside the open 4f shell of trivalent Ce, Eu or Yb, the gap in r²SCAN usually opens at the 4f levels, and was 4 to 8 times too narrow in our tests on five oxides.", "With spin–orbit coupling a gap in r²SCAN is usually too narrow, so it needn't be nearer the real one than the gap without.", "r²SCAN can choose the wrong magnetic order, or give one to a crystal that really has none."], "caution": "Some of these results are doubtful; see the notes after them.", "structure": {"cell": {"a": 9.685, "b": 3.311, "c": 11.54}, "sites": [["Ca", "4c", 0.2458, 0.25, 0.1474], ["Yb", "4c", 0.082, 0.25, 0.3878], ["Yb", "4c", 0.0749, 0.25, 0.8886], ["O", "4c", 0.0753, 0.25, 0.5815], ["O", "4c", 0.2835, 0.25, 0.816], ["O", "4c", 0.3648, 0.25, 0.518], ["O", "4c", 0.5011, 0.25, 0.2891]], "relaxed_in": "r²SCAN", "starting_structure": "a measured one from the Crystallography Open Database"}, "values": {"electronic_permittivity": 3.8, "refractive_index": 1.95, "principal_refractive_indices": [1.926, 1.942, 1.976], "birefringence": 0.05, "reflectance_below_the_gap": 0.103, "electronic_polarisability_Å3_per_formula_unit": 10.7, "electronic_permittivity_tensor": [[3.71, 0, 0], [0, 3.91, 0], [0, 0, 3.77]], "born_charges_e": [{"site": "Ca", "mean": 2.47, "tensor": [[2.6, 0, 0.02], [0, 2.36, 0], [0.02, 0, 2.45]]}, {"site": "Yb1", "mean": 3.68, "tensor": [[3.35, 0, -0.17], [0, 3.8, 0], [-0.1, 0, 3.9]]}, {"site": "Yb2", "mean": 3.61, "tensor": [[3.42, 0, -0.17], [0, 4.05, 0], [-0.02, 0, 3.36]]}, {"site": "O1", "mean": -2.41, "tensor": [[-2.3, 0, 0.06], [0, -2.57, 0], [0.15, 0, -2.37]]}, {"site": "O2", "mean": -2.45, "tensor": [[-2.79, 0, 0], [0, -2.53, 0], [-0.02, 0, -2.02]]}, {"site": "O3", "mean": -2.42, "tensor": [[-2.3, 0, 0], [0, -2.54, 0], [-0.04, 0, -2.4]]}, {"site": "O4", "mean": -2.48, "tensor": [[-1.97, 0, 0.46], [0, -2.56, 0], [0.58, 0, -2.92]]}]}, "ground_state": {"method": "r²SCAN", "program": "dft", "energy_above_hull_meV_per_atom": 40, "magnetic_order": "ferromagnetic", "kind_of_order_is_decided_in_this_method": false}, "notes_on_the_results": {"notes": ["Where the gap without exact exchange is narrow or closed, as it is here, HSE06's electronic permittivity can be far off.", "The remaining notes are on the crystal's structure and ground state.", "The magnetic order is undecided, since the lowest states are too close to rank with confidence.", "The ground state's band edges weren't searched for again with spin–orbit coupling, so its gap with that may be too wide."]}, "run_times": {"this_property": ["HSE06 single point (28 atoms, 24 k-points, spin-polarised): 47 min on 16 vCPUs (Intel Xeon).", "HSE06 DFPT permittivity and Born charges with their ground state (28 atoms, 24 k-points, spin-polarised): 2.2 h on 32 vCPUs (Intel Xeon).", "Together these used 83 vCPU-hours."]}}